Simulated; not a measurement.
{"formula": "Sc3Fe4Si4", "space_group": "Immm", "property": "relaxed structure and formation energy", "method": {"name": "r²SCAN", "program": "dft", "known_error": "On magnetic metals in our tests, it missed measured formation enthalpies by 0.08 eV per atom and volumes by 2% on average. Its competing phases and elements may have used any of our builds. Put on one zero, their energies agreed within 0.13 meV per atom in nine of ten, but about one magnetic run in fifty ended in another state."}, "notes": ["A learned potential took the relaxation's first steps, and DFT finished it. No distortion of lower symmetry was looked for, except any that an order of spins or orbitals brings, so the crystal may be unstable against one.", "The hull is built from a list of measured and predicted phases of these elements, in the same method. Most of those were relaxed by a learned potential and then loosely by DFT, which in a few left the potential's cell as it was.", "In our tests the cohesive energies of 22 transition metals missed by 0.4 eV per atom on average, and a compound carries its elements' errors in proportion.", "The states at the Fermi level are averaged over about 0.1 eV.", "A label such as Sc1 counts that element's sites, in the structure's order.", "The formation energy is relative to hcp Sc (ferromagnetic in r²SCAN, unlike the real metal; the moments lower that metal by about 40 meV per Sc atom), ferromagnetic bcc Fe and diamond Si.", "Our list of phases has no other structure of this formula, so none was compared.", "r²SCAN puts the magnetic metals Cr, Fe and Co too low in energy beside many of their compounds, so one that has been made can seem unstable, most of all where that element is among its competing phases. In our tests, the formation energies of CoSb, Co₂P, Zr₂Co, HfCo₂, FeGe, FeSi and Cr₃Si lay about 0.1 to 0.2 eV per atom above measured ones, but those of Pt's alloys with Cr or Fe (CrPt₃, FePt, FePt₃ and Fe₃Pt) lay about as far below.", "r²SCAN can give a metal moments that are too large, or that the real one lacks, and can choose the wrong order."], "caution": "Some of these results are doubtful; see the notes after them.", "structure": {"cell": {"a": 3.945, "b": 6.543, "c": 12.701}, "sites": [["Sc", "2a", 0, 0, 0], ["Sc", "4j", 0.5, 0, 0.375], ["Fe", "8l", 0, 0.3169, 0.3236], ["Si", "4h", 0, 0.1899, 0.5], ["Si", "4i", 0, 0, 0.2238]], "relaxed_in": "r²SCAN", "before_relaxation": {"source": "a calculated one from the Alexandria database", "space_group": "Immm", "cell": {"a": 3.863, "b": 6.545, "c": 12.647}, "sites": [["Sc", "2a", 0, 0, 0], ["Sc", "4j", 0.5, 0, 0.3752], ["Fe", "8l", 0, 0.312, 0.3226], ["Si", "4h", 0, 0.1897, 0.5], ["Si", "4i", 0, 0, 0.2223]]}}, "values": {"formation_energy_eV_per_atom": -0.567, "energy_above_hull_meV_per_atom": 21, "cohesive_energy_eV_per_atom": 5.06, "band_gap_eV": 0.0, "states_at_fermi_level_per_eV_per_atom": 0.62, "unenhanced_sommerfeld_coefficient_mJ_per_K2_per_mol_of_atoms": 1.46, "density_g_per_cm3": 4.77, "volume_Å3_per_atom": 14.9, "magnetic_order": "antiferromagnetic", "kind_of_order_is_decided_in_this_method": true, "net_moment_μB_per_formula_unit": 0.0, "dimensions_of_bonding": 3, "is_polar": false, "nearest_neighbours_Å": {"Fe–Si": 2.39, "Sc–Si": 2.75}, "neighbours": {"Sc1": "6 Si (4 at 2.83 and 2 at 2.84 Å), 8 Fe at 3.22 Å and 4 Sc at 3.64 Å", "Sc2": "6 Si (2 at 2.75 and 4 at 2.82 Å), 6 Fe (2 at 2.79 and 4 at 2.93 Å) and 3 Sc (1 at 3.18 and 2 at 3.64 Å) [2 more Si at 3.50 Å]", "Fe": "4 Si (3 at 2.39 and 1 at 2.43 Å), 3 Fe (1 at 2.40 and 2 at 2.86 Å) and 5 Sc (1 at 2.79, 2 at 2.93 and 2 at 3.22 Å)", "Si1": "2 Fe at 2.39 Å, 1 Si at 2.49 Å and 6 Sc (4 at 2.82 and 2 at 2.83 Å)", "Si2": "6 Fe (4 at 2.39 and 2 at 2.43 Å) and 3 Sc (2 at 2.75 and 1 at 2.84 Å)"}, "lowest_mixture_of_other_formulas": [{"formula": "ScFeSi", "space_group": "Pnma", "share_of_atoms": 0.545, "formation_energy_eV_per_atom": -0.607, "structure_is_from": "the Materials Project"}, {"formula": "ScFe2Si2", "space_group": "Pbcm", "share_of_atoms": 0.455, "formation_energy_eV_per_atom": -0.567, "structure_is_from": "the Materials Project"}], "energy_above_that_mixture_meV_per_atom": 21}, "notes_on_the_results": {"notes": ["The relaxed crystal is itself among the listed phases, one built by analogy with a form of Sc₃Ni₄Si₄.", "In its magnetic order, a distortion shifts atoms by up to 0.02 Å, which is averaged out in the structure that is given."]}, "run_times": {"relaxation_and_ground_state": ["The learned potential PET-OMat, first guess at the structure, which DFT may not use (11 atoms): 11 s on 4 vCPUs (AMD EPYC).", "r²SCAN single point, 9 runs (11 atoms): from 12 s (192 k-points, light settings) to 26 s (192 k-points, spin-polarised, light settings) on 4 vCPUs (AMD EPYC), summing to 2.7 min.", "r²SCAN single point, 21 runs (spin-polarised): from 7 s (11 atoms, 192 k-points, light settings) to 47 s (22 atoms, 256 k-points) on 16 vCPUs (AMD EPYC), summing to 6.5 min.", "r²SCAN relaxation, 6 runs (spin-polarised): from 19 s (11 atoms, 240 k-points, 6 steps) to 55 s (22 atoms, 5×5×5 k-mesh, 6 steps) on 16 vCPUs (AMD EPYC), summing to 3.5 min.", "r²SCAN single point with band energies (22 atoms, 256 k-points, bands at 241 k-points, spin-polarised): 93 s on 16 vCPUs (AMD EPYC).", "Together these used 3.3 vCPU-hours."]}}